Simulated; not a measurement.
{"formula": "Cs2CdGe3S8", "space_group": "P2_12_12_1", "property": "relaxed structure and ground state", "method": {"name": "RPBE", "program": "dft", "in_general": "The crystal is relaxed with density functional theory in a plane-wave PAW code, using RPBE, a GGA functional, with spin. DFT starts from a learned potential's guess (PET-MAD or PET-OMat) where that lies near the starting structure, and from the starting structure too where the guess goes far. A few collinear magnetic orders are tried wherever a moment survives, and the relaxation keeps the starting symmetry unless such an order lowers it. All this is at 0 K, for perfectly ordered crystals, without zero-point energy, spin–orbit coupling, a Hubbard U or long-range dispersion forces."}, "values": {"volume_Å3_per_atom": 35.88, "density_g_per_cm3": 2.82, "formation_energy_eV_per_atom": -0.703, "band_gap_eV": 2.37, "least_direct_gap_eV": 2.37, "magnetic_order": "none"}, "structure": {"cell": {"a": 7.743, "b": 14.628, "c": 17.741}, "sites": [["Cs", "4a", 0.2203, 0.2208, 0.3435], ["Cs", "4a", 0.2467, 0.1365, 0.9336], ["Cd", "4a", 0.0277, 0.9878, 0.6427], ["Ge", "4a", 0.036, 0.5361, 0.3532], ["Ge", "4a", 0.2245, 0.5363, 0.6856], ["Ge", "4a", 0.2376, 0.5407, 0.0246], ["S", "4a", 0.0009, 0.0957, 0.7581], ["S", "4a", 0.021, 0.443, 0.247], ["S", "4a", 0.0093, 0.0886, 0.5211], ["S", "4a", 0.0249, 0.4322, 0.4526], ["S", "4a", 0.2044, 0.1189, 0.1438], ["S", "4a", 0.2028, 0.3907, 0.6378], ["S", "4a", 0.2365, 0.3937, 0.0708], ["S", "4a", 0.2336, 0.3759, 0.8544]], "relaxed_in": "RPBE", "starting_structure": "a measured one from the Crystallography Open Database", "before_relaxation": {"space_group": "P2_12_12_1", "cell": {"a": 7.419, "b": 12.51, "c": 17.084}, "sites": [["Cs", "4a", 0.231, 0.1928, 0.3487], ["Cs", "4a", 0.2479, 0.1322, 0.9452], ["Cd", "4a", 0.0298, 0.9992, 0.6518], ["Ge", "4a", 0.029, 0.5297, 0.3461], ["Ge", "4a", 0.2315, 0.5481, 0.6774], ["Ge", "4a", 0.239, 0.5552, 0.0172], ["S", "4a", 0.0041, 0.1182, 0.7701], ["S", "4a", 0.009, 0.4218, 0.2393], ["S", "4a", 0.0097, 0.1158, 0.5307], ["S", "4a", 0.0124, 0.4124, 0.448], ["S", "4a", 0.2104, 0.1294, 0.15], ["S", "4a", 0.2138, 0.3768, 0.6371], ["S", "4a", 0.2323, 0.3833, 0.056], ["S", "4a", 0.2336, 0.3716, 0.8437]]}}, "measured": ["Measured at an unlisted temperature: a = 7.419 Å, b = 12.510 Å and c = 17.084 Å (Morris et al., Chemistry of Materials, 2013; COD 4001809). The relaxed volume is 26.7% larger. In the measured cell, the relaxed fractional coordinates put the farthest atom 0.38 Å from its measured place. One Cd atom's 4 nearest S in the measured crystal lie at a mean of 2.52 Å, and in the relaxed one the same atoms lie at a mean of 2.60 Å. One Ge atom's 4 nearest S in the measured crystal lie at a mean of 2.22 Å, and in the relaxed one the same atoms lie at a mean of 2.27 Å. Either the calculation or the measurement may be at fault, since published coordinates are often much less sure than the cell."], "notes_on_the_results": {"notes": ["Relaxed Cs₂CdGe₃S₈: space group P2_12_12_1, 56 atoms in the primitive cell, 35.88 Å³ per atom, 2.82 g/cm³", "Neighbours: Cs1 has 8 S at 3.85 to 4.34 Å [2 more S at 4.75 to 4.86 Å]. Cs2 has 8 S at 3.70 to 4.18 Å [1 more S at 4.48 Å]. Cd has 4 S (1 at 2.59, 2 at 2.60 and 1 at 2.62 Å) [CdS₄ tetrahedron, angles 104 to 115°]. Ge1, Ge2 and Ge3 have 4 S at 2.19 to 2.33 Å [GeS₄ tetrahedron, angles 95 to 118°]. S1 and S5 have 1 Ge at 2.19 to 2.22 Å, 1 Cd at 2.59 to 2.60 Å (Ge–S–Cd 101 to 110°) and 2 Cs at 3.70 to 3.90 Å. S2, S4, S6 and S7 have 2 Ge at 2.27 to 2.33 Å (84 to 106° apart) and 2 Cs at 3.82 to 4.34 Å. S3 has 1 Ge at 2.19 Å, 1 Cd at 2.62 Å (Ge–S–Cd 100°) and 3 Cs (1 at 4.04, 1 at 4.10 and 1 at 4.31 Å). S8 has 1 Ge at 2.20 Å, 1 Cd at 2.60 Å (Ge–S–Cd 105°) and 1 Cs at 3.77 Å. The shortest Ge–Ge distance is 3.08 Å and Cd–Ge 3.69 Å.", "DFT ends in this structure from a learned potential's guess, which lay near the starting structure.", "Formation energy: −0.703 eV per atom, from bcc Cs (space group Im-3m), hcp Cd (space group P6_3/mmc), Ge (space group Fd-3m) and orthorhombic S₈ (space group Fddd).", "Magnetism: no moments survive from a start with parallel spins.", "Band gap (RPBE): 2.37 eV, direct, at Γ."]}, "run_times": {"this_calculation": ["The learned potential PET-MAD, first guess at the structure, which DFT may not use (56 atoms): 31 s on 4 vCPUs (Intel Xeon).", "RPBE single point (56 atoms, 8 k-points, spin-polarised): 38 s on 16 vCPUs (Intel Xeon).", "RPBE relaxation, 3 runs (56 atoms): from 33 s (6 k-points, 6 steps) to 48 s (24 k-points, 2 steps) on 16 vCPUs (AMD EPYC), summing to 2.1 min.", "RPBE single point with band energies, 2 runs (56 atoms, 6 k-points): 55 s (bands at 30 k-points) and 1.7 min (bands at 5 k-points) on 16 vCPUs (AMD EPYC).", "Together these used 87 vCPU-minutes."]}}